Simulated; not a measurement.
{"formula": "Y6Se5", "space_group": "C2/m", "property": "electric field gradients and quadrupole couplings", "method": {"name": "r²SCAN+rVV10", "program": "dft", "known_error": "In our tests on 74 crystals, 83 quadrupole couplings of various elements lay typically 10% from the measured ones, and within 25% four times in five, though small ones can be far off."}, "notes": ["The gradients are for atoms at rest. Vzz is the tensor's principal value of largest size. A site's number counts its element's sites in the structure's order."], "caution": "Some of these results are doubtful; see the notes after them.", "values": {"sites": {"Y1": {"Vzz_1e21_V_per_m2": 0.64, "asymmetry": 0.17}, "Y2": {"Vzz_1e21_V_per_m2": 0.75, "asymmetry": 0.23}, "Se1": {"Vzz_1e21_V_per_m2": -1.8, "asymmetry": 0.91, "Vzz_axis": "along b"}, "Se2": {"Vzz_1e21_V_per_m2": -1.05, "asymmetry": 0.1, "Vzz_axis": "at 15° to its shortest bond (to Y)"}, "Se3": {"Vzz_1e21_V_per_m2": -0.82, "asymmetry": 0.19, "Vzz_axis": "at 54° to its shortest bond (to Y)"}}}, "structure": {"cell": {"a": 6.959, "b": 12.054, "c": 6.958, "beta": 109.66}, "sites": [["Y", "4i", 0.2543, 0, 0.7513], ["Y", "8j", 0.2447, 0.3355, 0.7441], ["Se", "2a", 0, 0, 0], ["Se", "4g", 0, 0.3286, 0], ["Se", "4h", 0, 0.1651, 0.5]], "relaxed_in": "r²SCAN+rVV10", "starting_structure": "a calculated one from the Alexandria database"}, "ground_state": {"method": "r²SCAN+rVV10", "program": "dft", "energy_above_hull_meV_per_atom": 10, "magnetic_order": "none"}, "notes_on_the_results": {"notes": ["By Löwdin's projections, Se1's p orbital along the axis of Vzz holds 1.56 electrons, and the two across it 1.54 each on average; Se2's p orbital along the axis of Vzz holds 1.55 electrons, and the two across it 1.55 each on average; Se3's p orbital along the axis of Vzz holds 1.56 electrons, and the two across it 1.54 each on average. These counts move charge from anions to cations, so they compare only between sites with like neighbours, and to about 0.03 electron. In our tests an imbalance of under 0.2 electron followed the gradient poorly.", "At Y1 and Y2, a coarser mesh of k-points may change the gradient by up to a quarter, or by 0.04 × 10²¹ V/m² where it is small.", "Where the asymmetry is near 1, Vzz's sign and axis say little."]}, "run_times": {"this_property": ["r²SCAN+rVV10 single point with electric field gradients, 2 runs (11 atoms): 14 s (288 k-points) and 25 s (9×9×9 k-mesh) on 16 vCPUs (AMD EPYC).", "r²SCAN+rVV10 single point (11 atoms, 288 k-points): 23 s on 16 vCPUs (AMD EPYC).", "Together these used 17 vCPU-minutes."]}}